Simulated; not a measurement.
{"formula": "Mg6Sn2Si", "space_group": "Immm", "property": "lattice thermal conductivity", "of": {"temperature_K": 300}, "method": {"name": "the phonons' Boltzmann equation with three-phonon, four-phonon and isotope scattering, and wave-like tunnelling between branches, on forces from r²SCAN", "program": "The DFT code, phono3py 4.13 and FourPhonon 1.3, with our own scripts for the force constants", "known_error": "In our test of r²SCAN near 300 K on 44 crystals that are bonded in three dimensions, it lay typically 13% above single crystals' measured values and 50% above polycrystals', and one in ten was off by a factor of 2."}, "notes": ["Sn and Si are ordered here on sites with like surroundings, over which a real sample may mix them at random. The conductivity is the ordered model's. Scattering by disorder is left out, so the disordered alloy's may be several times lower, above all where it mixes unlike masses.", "The conductivity is a mean over directions, for the perfect lattice as it is at 0 K, whether or not that survives to this temperature.", "The force constants were fitted to the forces in 132 randomly displaced supercells, without the long-range forces of Born charges, for which the crystal's gap in r²SCAN is too narrow.", "The strongest bonds set the cubic forces' share, which says little of a loosely held atom.", "The carriers' medians are weighted by the heat that each mode carries, and that of the free path needn't be the product of the other two. These medians follow whichever modes still carry the heat, so more scattering can raise them.", "Branches are counted from the lowest at each wavevector.", "The phonons' mesh has 1,170 wavevectors, and a listed mode's share of the heat is that of all its equivalent wavevectors together. The modes nearest Γ also stand for the longer waves that the mesh misses, so their shares, and those of the lowest frequencies, depend on the mesh.", "Tunnelling between branches is in the conductivity, and is left out of the shares of the heat and of the medians.", "An element's sites are numbered in the order in which the structure lists them.", "Wavevectors q are in the reciprocal axes of the conventional cell.", "The values leave out spin–orbit coupling."], "caution": "The crystal's structure or ground state is in some doubt; see the notes after the results.", "structure": {"cell": {"a": 4.684, "b": 6.629, "c": 14.027}, "sites": [["Mg", "4g", 0, 0.2629, 0], ["Mg", "8l", 0, 0.2428, 0.3399], ["Sn", "4i", 0, 0, 0.1662], ["Si", "2c", 0.5, 0.5, 0]], "relaxed_in": "r²SCAN", "starting_structure": "a calculated one from the Materials Project"}, "values": {"conductivity_W_per_m_K": 4.8, "conductivity_by_axis_W_per_m_K": {"a": 5.2, "b": 4.8, "c": 4.5}, "isotopically_pure_conductivity_W_per_m_K": 5.0, "conductivity_in_100_nm_grains_W_per_m_K": 3.0, "conductivity_by_axis_within_one_100_nm_grain_W_per_m_K": {"a": 3.4, "b": 3.0, "c": 2.6}, "frequency_below_which_heat_is_carried_in_100_nm_grains_cm-1": {"50%": 69, "90%": 205}, "percent_of_heat_by_the_lowest_three_branches_in_100_nm_grains": 64, "lattice_thermal_diffusivity_mm2_per_s": 3.0, "isochoric_heat_capacity_MJ_per_m3_K": 1.59, "heat_carriers": {"median_free_path_nm": 55, "median_speed_km_per_s": 2.8, "median_lifetime_ps": 18, "percent_of_heat_capacity_that_carries_half_the_heat": 0.8}, "frequency_below_which_heat_is_carried_cm-1": {"50%": 53, "90%": 178}, "percent_of_heat_by_frequency_cm-1": {"0 to 50": 47, "50 to 75": 26, "75 to 100": 10, "100 to 125": 3, "125 to 150": 2, "150 to 175": 2, "175 to 200": 3, "200 to 225": 3, "over 225": 4}, "percent_of_heat_by_branch": {"1": 24, "2": 24, "3": 29, "4": 4, "5": 2, "6": 2, "7 to 27": 15}, "modes_that_carry_the_most_heat": [{"branch": 3, "at": "q = (1/13, 0, 1/5)", "equivalent_wavevectors": 4, "frequency_cm-1": 39, "speed_km_per_s": 5.2, "lifetime_ps": 54, "percent_of_heat": 3.2}, {"branch": 3, "at": "q = (0, 1/9, 0)", "equivalent_wavevectors": 2, "frequency_cm-1": 31, "speed_km_per_s": 5.4, "lifetime_ps": 69, "percent_of_heat": 2.9}, {"branch": 3, "at": "q = (0, 0, 1/5)", "equivalent_wavevectors": 2, "frequency_cm-1": 27, "speed_km_per_s": 5.5, "lifetime_ps": 77, "percent_of_heat": 2.7}, {"branch": 3, "at": "q = (1/13, 1/9, 1/5)", "equivalent_wavevectors": 8, "frequency_cm-1": 50, "speed_km_per_s": 4.9, "lifetime_ps": 23, "percent_of_heat": 2.3}, {"branch": 3, "at": "q = (0, 1/9, 1/5)", "equivalent_wavevectors": 4, "frequency_cm-1": 42, "speed_km_per_s": 5.4, "lifetime_ps": 31, "percent_of_heat": 2.1}, {"branch": 3, "at": "q = (1/13, 0, 0)", "equivalent_wavevectors": 2, "frequency_cm-1": 30, "speed_km_per_s": 5.3, "lifetime_ps": 45, "percent_of_heat": 1.8}, {"branch": 3, "at": "q = (1/13, 1/9, 0)", "equivalent_wavevectors": 4, "frequency_cm-1": 44, "speed_km_per_s": 5.4, "lifetime_ps": 26, "percent_of_heat": 1.8}, {"branch": 1, "at": "q = (1/13, 1/9, 1/5)", "equivalent_wavevectors": 8, "frequency_cm-1": 30, "speed_km_per_s": 3.1, "lifetime_ps": 40, "percent_of_heat": 1.6}], "heat_capacity_weighted_anharmonic_linewidth_percent_of_frequency": 1.4, "cubic_forces_at_classical_thermal_displacements_percent_of_harmonic": 21, "four_phonon_percent_of_heat_carrying_phonons_scattering": 5, "tunnelling_percent_of_conductivity": 4}, "ground_state": {"method": "r²SCAN", "program": "dft", "energy_above_hull_meV_per_atom": 11, "magnetic_order": "none"}, "notes_on_the_results": {"notes": ["The conductivity would be 5% higher without four-phonon scattering, and 1% lower in the relaxation-time approximation.", "Our own correction for the longest sound waves, which phono3py's mesh samples poorly, gives 12% of the conductivity.", "The grains' walls are taken to scatter every phonon. The conductivity in grains includes 0.20 W/(m K) of tunnelling, which was calculated again with the walls' scattering added to the modes' widths. The values by axis within one grain include tunnelling.", "Tunnelling isn't calculated again for the mean values without four-phonon scattering and with one isotope of each element, but is held at 0.20 W/(m K).", "By the fitted force constants, the lowest optical mode at Γ is 78 cm⁻¹, moving the atoms mostly along a, with 85% of its kinetic energy on Sn and 15% on Mg (15% on Mg2); and the lowest mode of the waves that double the cell, at q = (0, 1/2, 1/2), is 59 cm⁻¹, moving the atoms mostly along a, with 73% of its kinetic energy on Sn and 27% on Mg (22% on Mg2). A mode can be low because its atoms are heavy, so these shares needn't show which atom is held most loosely.", "A separate calculation of its harmonic spectrum, by frozen waves, found no imaginary mode at its own wavevectors.", "The remaining notes are on the crystal's structure and ground state.", "In r²SCAN, a gap as narrow as this crystal's is often half the real one, or less."]}, "run_times": {"this_property": ["Drawing of randomly displaced supercells: 2 s on 4 vCPUs (AMD EPYC).", "r²SCAN single point, 136 runs: from 8 s (27 atoms, 3×3×3 k-mesh) to 72 s (45 atoms, 60 k-points) on 16 vCPUs (AMD EPYC), summing to 42 min.", "phono3py and FourPhonon, phonon Boltzmann transport with three-phonon scattering and randomly sampled four-phonon processes, after a fit of force constants to given forces (9 atoms, 1,170 three-phonon q-points): 4.6 min on 16 vCPUs (AMD EPYC).", "Together these used 12 vCPU-hours."]}}